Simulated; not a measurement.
{"formula": "PaSbS4", "space_group": "C2/m", "property": "band gap", "method": {"name": "HSE06, without phonons or spin–orbit coupling, but for the values that name the coupling", "program": "dft", "known_error": "In our three tests on gaps that end in an empty f level, HSE06 without spin–orbit coupling lay 0 to 1.1 eV above the measured optical gap."}, "notes": ["HSE06's band edges were sought on its k-mesh, at points where the ground state's bands lie at or near their edges, and where its own levels pointed to a narrower gap. So a place that symmetry doesn't fix is usually taken from those bands, and is only rough.", "The change that spin–orbit coupling makes to the gap is from HSE06 made self-consistent with it.", "Coordinates of k are in the reciprocal axes of the conventional cell.", "The remaining notes are on the crystal's structure and ground state.", "Few compounds of Pa have been made, so a missing competing phase is likelier than usual."], "structure": {"cell": {"a": 13.418, "b": 4.006, "c": 6.883, "beta": 120.74}, "sites": [["Pa", "2a", 0, 0, 0], ["Sb", "2d", 0, 0.5, 0.5], ["S", "4i", 0.1211, 0, 0.8015], ["S", "4i", 0.3785, 0, 0.7197]], "relaxed_in": "r²SCAN+rVV10", "starting_structure": "a calculated one from the Alexandria database"}, "values": {"band_gap_eV": 1.85, "gap_type": "indirect", "valence_top_at": "near k = (0, 0.33, 0)", "conduction_bottom_at": "near k = (0.07, 0.44, −0.5)", "least_direct_gap_eV": 2.13, "least_direct_gap_at": "near k = (0.12, 0.41, 0)", "band_gap_with_spin_orbit_eV": 1.78, "least_direct_gap_with_spin_orbit_eV": 1.92}, "ground_state": {"method": "r²SCAN+rVV10", "program": "dft", "energy_above_hull_meV_per_atom": 57, "band_gap_eV": 1.19, "band_gap_with_spin_orbit_eV": 1.05, "magnetic_order": "none"}, "run_times": {"this_property": ["HSE06 single point with band energies, 2 runs (6 atoms): 31 s (36 k-points, bands at 4 k-points) and 1.9 min (108 k-points, bands at 8 k-points) on 16 vCPUs (AMD EPYC).", "HSE06+SOC single point with band energies (6 atoms, 36 k-points, bands at 4 k-points): 2.3 min on 16 vCPUs (AMD EPYC).", "Together these used 75 vCPU-minutes."]}}